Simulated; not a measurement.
{"formula": "Sr2LuBiO6", "space_group": "P2_1/c", "property": "Bader charges", "method": {"name": "r²SCAN, with Bader's analysis of the density", "program": "our DFT code", "known_error": "In our tests on over 100 crystals, our DFT code's and VASP's mean charges of an element differed by 0.01 e in the median, and by about 0.3 e at most, in perchlorates, where our DFT code's match a calculation with all the electrons."}, "notes": ["A Bader charge is not an oxidation state: in a salt it's usually smaller, and in an alloy it also counts how the atoms share the space.", "Our own script averages the atoms' charges, and gives any maximum of the density on a bond between two like atoms of a non-metal or metalloid to those atoms.", "The values leave out spin–orbit coupling.", "The remaining notes are on the crystal's structure and ground state.", "The gap in r²SCAN is typically 20 to 30% too narrow, by our tests.", "With spin–orbit coupling a gap in r²SCAN is usually too narrow, so it needn't be nearer the real one than the gap without."], "structure": {"cell": {"a": 5.859, "b": 5.949, "c": 10.175, "beta": 125.07}, "sites": [["Sr", "4e", 0.26, 0.0401, 0.7501], ["Lu", "2a", 0, 0, 0], ["Bi", "2d", 0.5, 0, 0.5], ["O", "4e", 0.1695, 0.027, 0.2556], ["O", "4e", 0.2592, 0.7047, 0.045], ["O", "4e", 0.3442, 0.2144, 0.0464]], "relaxed_in": "r²SCAN", "starting_structure": "a calculated one from the Materials Project"}, "values": {"mean_charges_e": {"Sr": 1.62, "Lu": 2.19, "Bi": 2.59, "O": -1.34}, "mean_basin_volumes_Å3": {"Sr": 16.7, "Lu": 11.6, "Bi": 12.2, "O": 14.7}}, "ground_state": {"method": "r²SCAN", "program": "our DFT code", "energy_above_hull_meV_per_atom": 0, "magnetic_order": "none"}, "run_times": {"this_property": ["Our DFT code, r²SCAN single point with Bader charges (20 atoms, 140 k-points): 16 s on 16 vCPUs (AMD EPYC)."]}}